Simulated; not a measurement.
{"material": "Hf0.5Zr0.5O2 with Ca on 3.12% of the cation sites and compensating vacancies on 1.56% of the O sites, as a (111) film at +1% biaxial strain", "wanted": "its permittivity, stiffness and piezoelectric constants", "series": ["Hf0.5Zr0.5O2 with 1 X on cation sites and 1 anion vacancy, in a cell of 32 formula units, as a (111) film at +1% strain: the element X changes", "Hf0.5Zr0.5O2 with 1 Ca on cation sites and 1 anion vacancy, in a cell of 32 formula units, as a (111) film: the strain changes", "Fluorite oxides with 1 Ca on cation sites and 1 anion vacancy, in a cell of 32 formula units, as a (111) film at +1% strain: the host changes"], "method": "Plane-wave PAW DFT in our DFT code, at 0 K, in a neutral periodic cell of 32 formula units, Zr16Hf15CaO63, with a smooth cutoff centred at 570 eV (510 in HSE06). Structures were searched with the learned potential PET-MAD, and relaxed on the forces of r²SCAN+rVV10. The cations are in one fixed quasi-random arrangement. Vacancies and guest anions are on the lowest sites that a search of each stress-free phase found. The search for the tetragonal phase leans against forms in which Hf and Zr lose their eighth bond, so such a form can lie lower. The film is a bulk cell with no surfaces, whose plane is held at this strain from the same composition's stress-free polar phase (positive is tensile). It can stretch and shear out of that plane. The other phases are clamped to that plane, each in the lowest of the orientations that fit it best. One that wasn't found may last in an orientation that fits less well. Values in r²SCAN, PBEsol and LDA are each relaxed again in that functional, on its own lattice. Gaps are between the last filled and the first empty level on four k-points that include Γ, after a search for lower electronic states, and HSE06's are on the r²SCAN+rVV10 structures. Optical permittivities and Born charges are by perturbation theory, on k-points that our DFT code refines. The ions' harmonic response, the stiffness and the Berry phases are by finite differences on the k-point (¼, ¼, ¼).", "definitions": "Permittivities are relative and at fixed strain, stiffnesses are at fixed field, and piezoelectric constants are the proper ones. All are those of one domain, with no part from moving walls, hopping defects or a change of phase. Axes 1, 2 and 3 are x, y and z, which lie along or near each cell's a, b and c. In the polar phase a is the long axis, and c points along the polarisation as counted from the fluorite structure. The tetragonal phase has a cell like the fluorite's, and its fourfold axis is that of its largest shift, which is usually a. d33f is along the normal of the film, with the plane across it clamped. A mean is a third of the trace. Stiffnesses are the slopes of the stress in the strained state, and C13 is that of σ3. The effective polar frequency is that at which one vibration with all the Born charges' strength would give the ions' part of the permittivity. The shifts are means along axis 3, for a field or a strain along it, and linearity is tested only there. Coordinations are Hoppe's effective ones.", "known_errors": ["Mean errors of r²SCAN+rVV10 against measurements at room temperature, with marks that were set beforehand: monoclinic and polar fluorites' static permittivity, 17% on 4 values (mark 25%); bulk yttria-stabilised zirconia's static permittivity, 21% on 4 values (mark 20%) and 44% on 1 change with doping, which misses; doped tetragonal and cubic films' static permittivity, 41% on 6 values (mark 25%), which misses; yttria-stabilised zirconia's optical permittivity, 9% on 1 value (mark 10%).", "For HfO2 and its alloys alone, the sizes were off by these amounts: static permittivity −31 to +145% (8 values).", "For ZrO2 and its alloys alone, the sizes were off by these amounts: static permittivity −11 to +27% (6 values); optical permittivity +9% (1 value).", "Laboratories differ by up to about half on these permittivities. Stiffnesses, piezoelectric constants, strained films and uncompensated vacancies weren't checked against measurements.", "Against denser k-meshes, in one or two doped cells, the semilocal permittivities, stiffnesses and e33 moved by 0.2% at most, and the shears' e by under 2%, but the one k-point splits tetragonal HfO2's two equal principal values by up to 6%.", "In 16 polar cells VASP, along our DFT code's patterns of shifts, differed on average by 2.9% in the ions' part of ε33, 3.7% in e33 and 0.6% in C33.", "In 3 doped hafnias, the standard deviation between two or three quasi-random arrangements was 0 to 2% in the monoclinic phase's mean static permittivity, 1 to 5% in the polar one's, 18 to 39% in the tetragonal one's and 7 to 43% in e33.", "In 5 doped zirconias, the standard deviation between two or three quasi-random arrangements was 0 to 1% in the monoclinic phase's mean static permittivity, 1 to 10% in the polar one's, 2 to 7% in the tetragonal one's and 3 to 32% in e33."], "doubts": ["Some of these results are doubtful; see the notes after them."], "phases": {"polar orthorhombic (Pca2₁)": {"mean_static_permittivity": {"r²SCAN+rVV10": 24.1, "r²SCAN": 24.9, "PBEsol": 25.4, "LDA": 23.9}, "static_permittivity_normal_to_the_film": {"r²SCAN+rVV10": 23.7, "r²SCAN": 24.4, "PBEsol": 25.0, "LDA": 23.8}, "static_permittivity_11_22_33": {"r²SCAN+rVV10": [20.7, 25.5, 26.0], "r²SCAN": [21.2, 26.6, 26.9], "PBEsol": [21.9, 27.5, 26.8], "LDA": [20.7, 25.7, 25.4]}, "mean_optical_permittivity": {"r²SCAN+rVV10": 4.83, "r²SCAN": 4.81, "PBEsol": 5.26, "LDA": 5.26}, "e33_C_per_m2": {"r²SCAN+rVV10": -1.26, "r²SCAN": -1.14, "PBEsol": -1.17, "LDA": -1.31}, "e31_C_per_m2": {"r²SCAN+rVV10": -1.52, "r²SCAN": -1.89, "PBEsol": -1.48, "LDA": -0.97}, "e32_C_per_m2": {"r²SCAN+rVV10": -1.62, "r²SCAN": -1.63, "PBEsol": -1.53, "LDA": -1.47}, "e15_C_per_m2": {"r²SCAN+rVV10": -0.24, "r²SCAN": -0.32, "PBEsol": -0.25, "LDA": -0.14}, "e24_C_per_m2": {"r²SCAN+rVV10": 0.66, "r²SCAN": 0.64, "PBEsol": 0.7, "LDA": 0.75}, "d33f_pm_per_V": {"r²SCAN+rVV10": -1.31, "r²SCAN": -1.6, "PBEsol": -1.2, "LDA": -0.59}, "C11_C22_C33_GPa": {"r²SCAN+rVV10": [345, 381, 380], "r²SCAN": [320, 379, 380], "PBEsol": [333, 366, 366], "LDA": [370, 387, 382]}, "C23_C13_C12_GPa": {"r²SCAN+rVV10": [123, 105, 134], "r²SCAN": [122, 94, 122], "PBEsol": [121, 104, 131], "LDA": [131, 123, 152]}, "C44_C55_C66_GPa": {"r²SCAN+rVV10": [84, 78, 113], "r²SCAN": [82, 72, 108], "PBEsol": [78, 73, 107], "LDA": [82, 82, 116]}, "gap_eV": {"r²SCAN+rVV10": 3.96, "r²SCAN": 4.02, "PBEsol": 3.55, "LDA": 3.51, "HSE06": 5.09}, "lattice_constants_A": {"r²SCAN+rVV10": [5.274, 5.069, 5.099], "r²SCAN": [5.29, 5.079, 5.113], "PBEsol": [5.265, 5.063, 5.091], "LDA": [5.218, 5.026, 5.049]}, "what_explains_them_in_r²SCAN+rVV10": {"angles_deg": [90.7, 90.7, 90.6], "volume_per_cation_site_A3": 34.07, "density_g_per_cm3": 7.898, "by_element": {"Ca": {"coordination": 6.0, "bond_A": 2.308, "bader_charge_e": 1.58, "mean_born_charge_e": 2.53, "shift_against_O_pm_per_MV_per_cm": 1.0, "shift_against_O_pm_per_percent_of_strain": -1.89}, "Hf": {"coordination": 6.7, "bond_A": 2.134, "bader_charge_e": 2.73, "mean_born_charge_e": 5.22, "shift_against_O_pm_per_MV_per_cm": 0.85, "shift_against_O_pm_per_percent_of_strain": -0.94}, "Zr": {"coordination": 6.6, "bond_A": 2.148, "bader_charge_e": 2.69, "mean_born_charge_e": 5.3, "shift_against_O_pm_per_MV_per_cm": 0.94, "shift_against_O_pm_per_percent_of_strain": -0.99}, "O": {"coordination": 3.4, "bond_A": 2.143, "bader_charge_e": -1.36, "mean_born_charge_e": -2.63}}, "mean_stress_in_the_plane_GPa": 3.6, "anions'_mean_polar_shift_A": 0.267, "vacancies'_and_guest_anions'_sites": [{"what": "anion vacancy", "bonded_sites": ["Ca", "Hf", "Zr"], "nearest_dopant_A": 2.0}], "effective_polar_frequency_per_cm": 294, "ions'_part_of_the_permittivity_33": {"linear": 21.2, "between fields of ±1 MV/cm": 21.2}, "with_the_ions_clamped": {"e33_C_per_m2": 0.59, "C33_GPa": 421}, "ions'_part_of_e33_C_per_m2": {"linear": -1.85, "between strains of ±0.5%": -1.85}}}, "tetragonal (P4₂/nmc)": {"orientation": "It has its fourfold axis at about 55° to the film's normal.", "mean_static_permittivity": {"r²SCAN+rVV10": 66.7, "r²SCAN": 57.6, "PBEsol": 53.2, "LDA": 47.1}, "static_permittivity_normal_to_the_film": {"r²SCAN+rVV10": 36.2, "r²SCAN": 41.6, "PBEsol": 38.4, "LDA": 35.4}, "static_permittivity's_principal_values": {"r²SCAN+rVV10": [20.3, 47.0, 132.8], "r²SCAN": [20.2, 51.5, 101.0], "PBEsol": [21.5, 48.6, 89.6], "LDA": [20.7, 46.8, 73.8]}, "mean_optical_permittivity": {"r²SCAN+rVV10": 4.85, "r²SCAN": 4.82, "PBEsol": 5.28, "LDA": 5.32}, "gap_eV": {"r²SCAN+rVV10": 4.49, "r²SCAN": 4.46, "PBEsol": 4.01, "LDA": 4.06, "HSE06": 5.64}, "lattice_constants_A": {"r²SCAN+rVV10": [5.205, 5.084, 5.084], "r²SCAN": [5.226, 5.095, 5.098], "PBEsol": [5.191, 5.078, 5.078], "LDA": [5.134, 5.038, 5.039]}, "share_of_Hf_and_Zr_with_eight_bonds_of_those_that_vacancies_allow": {"r²SCAN+rVV10": 0.92, "r²SCAN": 0.7, "PBEsol": 0.77, "LDA": 1.0}, "what_explains_them_in_r²SCAN+rVV10": {"angles_deg": [90.7, 91.7, 91.3], "volume_per_cation_site_A3": 33.61, "density_g_per_cm3": 8.006, "by_element": {"Ca": {"coordination": 6.7, "bond_A": 2.325, "bader_charge_e": 1.58, "mean_born_charge_e": 2.53, "shift_against_O_pm_per_MV_per_cm": 3.84}, "Hf": {"coordination": 6.4, "bond_A": 2.127, "bader_charge_e": 2.73, "mean_born_charge_e": 5.23, "shift_against_O_pm_per_MV_per_cm": 3.78}, "Zr": {"coordination": 6.6, "bond_A": 2.15, "bader_charge_e": 2.7, "mean_born_charge_e": 5.37, "shift_against_O_pm_per_MV_per_cm": 3.91}, "O": {"coordination": 3.3, "bond_A": 2.143, "bader_charge_e": -1.36, "mean_born_charge_e": -2.65}}, "mean_stress_in_the_plane_GPa": 1.0, "anions'_mean_tetragonal_shift_along_a_b_c_A": [0.27, 0.0, 0.02], "vacancies'_and_guest_anions'_sites": [{"what": "anion vacancy", "bonded_sites": ["Ca", "Hf", "Hf", "Zr"], "nearest_dopant_A": 2.0}], "effective_polar_frequency_per_cm": 165, "ions'_part_of_the_permittivity_33": {"linear": 82.8, "between fields of ±1 MV/cm": 90.1}}}, "monoclinic (P2₁/c)": {"orientation": "It has its long axis (when stress-free) at about 55° to the film's normal, its twofold axis at about 55° to the film's normal and the normal within its obtuse angle.", "mean_static_permittivity": {"r²SCAN+rVV10": 19.6, "r²SCAN": 19.9, "PBEsol": 20.4, "LDA": 19.3}, "static_permittivity_normal_to_the_film": {"r²SCAN+rVV10": 21.1, "r²SCAN": 21.4, "PBEsol": 21.8, "LDA": 20.5}, "static_permittivity's_principal_values": {"r²SCAN+rVV10": [17.3, 20.0, 21.4], "r²SCAN": [17.2, 20.7, 21.8], "PBEsol": [17.6, 21.1, 22.3], "LDA": [17.1, 19.8, 21.1]}, "mean_optical_permittivity": {"r²SCAN+rVV10": 4.84, "r²SCAN": 4.81, "PBEsol": 5.26, "LDA": 5.27}, "gap_eV": {"r²SCAN+rVV10": 3.97, "r²SCAN": 4.09, "PBEsol": 3.59, "LDA": 3.49, "HSE06": 5.12}, "lattice_constants_A": {"r²SCAN+rVV10": [5.096, 5.304, 4.943], "r²SCAN": [5.117, 5.315, 4.955], "PBEsol": [5.089, 5.301, 4.932], "LDA": [5.038, 5.263, 4.894]}, "what_explains_them_in_r²SCAN+rVV10": {"angles_deg": [89.7, 94.7, 90.0], "volume_per_cation_site_A3": 33.29, "density_g_per_cm3": 8.082, "by_element": {"Ca": {"coordination": 5.8, "bond_A": 2.272, "bader_charge_e": 1.57, "mean_born_charge_e": 2.59, "shift_against_O_pm_per_MV_per_cm": 0.63}, "Hf": {"coordination": 6.6, "bond_A": 2.118, "bader_charge_e": 2.71, "mean_born_charge_e": 5.18, "shift_against_O_pm_per_MV_per_cm": 0.53}, "Zr": {"coordination": 6.6, "bond_A": 2.131, "bader_charge_e": 2.67, "mean_born_charge_e": 5.25, "shift_against_O_pm_per_MV_per_cm": 0.56}, "O": {"coordination": 3.4, "bond_A": 2.124, "bader_charge_e": -1.35, "mean_born_charge_e": -2.61}}, "mean_stress_in_the_plane_GPa": -5.0, "vacancies'_and_guest_anions'_sites": [{"what": "anion vacancy", "bonded_sites": ["Ca", "Hf", "Zr"], "nearest_dopant_A": 2.1}], "effective_polar_frequency_per_cm": 340, "ions'_part_of_the_permittivity_33": {"linear": 15.3, "between fields of ±1 MV/cm": 15.3}}}}, "changes": {"from": "Hf0.5Zr0.5O2 with Ca on 3.12% of the cation sites and compensating vacancies on 1.56% of the O sites, as a (111) film at 0% biaxial strain", "the polar phase's static permittivity normal to the film": {"r²SCAN+rVV10": 0.3, "r²SCAN": 0.3, "PBEsol": 0.3, "LDA": 0.5, "methods_agree_on_the_sign": "yes"}, "the polar phase's e33, in C/m²": {"r²SCAN+rVV10": 0.11, "r²SCAN": 0.06, "PBEsol": 0.11, "LDA": 0.17, "methods_agree_on_the_sign": "yes"}, "the polar phase's d33 with its plane clamped, in pm/V": {"r²SCAN+rVV10": 0.82, "r²SCAN": 0.75, "PBEsol": 0.82, "LDA": 1.04, "methods_agree_on_the_sign": "yes"}, "the tetragonal phase's static permittivity normal to the film, with its fourfold axis at about 55° to the film's normal": {"r²SCAN+rVV10": -33.1, "r²SCAN": -53.5, "PBEsol": -39.2, "LDA": -11.1, "methods_agree_on_the_sign": "yes"}}, "r²SCAN+rVV10_structure_of_the_polar_phase": {"cell_A": [[10.548, -0.054, -0.072], [-0.063, 10.137, -0.072], [-0.063, -0.054, 10.197]], "fractional_positions": {"Ca": "0.9890 0.9918 0.9957", "Hf": "0.9824 0.9893 0.5027; 0.0146 0.7592 0.2492; 0.9814 0.4946 0.5030; 0.0147 0.2593 0.7459; 0.7334 0.7589 0.5007; 0.7310 0.2560 0.5006; 0.5170 0.7573 0.7491; 0.5152 0.7588 0.2500; 0.4885 0.4943 0.9984; 0.4825 0.4910 0.4979; 0.5167 0.2583 0.7482; 0.2634 0.9892 0.2532; 0.2343 0.7574 0.0008; 0.2324 0.7581 0.5002; 0.2521 0.2621 0.9884", "Zr": "0.0139 0.7589 0.7517; 0.9850 0.4875 0.9976; 0.0067 0.2653 0.2660; 0.7673 0.9921 0.7504; 0.7681 0.9910 0.2508; 0.7378 0.7604 0.0018; 0.7643 0.4917 0.7513; 0.7647 0.4958 0.2490; 0.7344 0.2559 0.0016; 0.4840 0.9884 0.0007; 0.4828 0.9885 0.5018; 0.5144 0.2573 0.2500; 0.2630 0.9873 0.7548; 0.2658 0.4958 0.7461; 0.2643 0.4930 0.2456; 0.2352 0.2552 0.4984", "O": "0.8624 0.8519 0.8701; 0.8832 0.8555 0.6235; 0.8653 0.8564 0.3780; 0.8775 0.8459 0.1314; 0.9342 0.5877 0.8219; 0.8173 0.5922 0.5711; 0.9328 0.5918 0.3244; 0.8161 0.5867 0.0670; 0.8654 0.3529 0.8747; 0.8834 0.3566 0.6242; 0.8620 0.3573 0.3777; 0.8892 0.3585 0.1279; 0.9269 0.0965 0.8040; 0.8137 0.0882 0.5628; 0.9356 0.0900 0.3238; 0.8222 0.1034 0.0843; 0.6134 0.8934 0.8760; 0.6327 0.8910 0.6250; 0.6136 0.8918 0.3762; 0.6325 0.8957 0.1255; 0.6813 0.6581 0.8196; 0.5674 0.6574 0.5702; 0.6817 0.6602 0.3213; 0.5678 0.6593 0.0744; 0.6145 0.3944 0.8740; 0.6333 0.3920 0.6242; 0.6132 0.3938 0.3758; 0.6360 0.3928 0.1242; 0.6771 0.1573 0.8232; 0.5665 0.1573 0.5737; 0.6805 0.1589 0.3229; 0.5631 0.1581 0.0720; 0.3674 0.8533 0.8760; 0.3823 0.8548 0.6268; 0.3637 0.8540 0.3755; 0.3848 0.8570 0.1261; 0.4346 0.5926 0.8220; 0.3182 0.5917 0.5690; 0.4318 0.5903 0.3190; 0.3166 0.5863 0.0677; 0.3698 0.3589 0.8680; 0.3863 0.3556 0.6205; 0.3611 0.3576 0.3697; 0.3901 0.3586 0.1191; 0.4250 0.0974 0.8280; 0.3151 0.0903 0.5740; 0.4295 0.0912 0.3238; 0.3008 0.0911 0.0744; 0.1246 0.8825 0.8719; 0.1318 0.8943 0.6238; 0.1140 0.8926 0.3775; 0.1396 0.8824 0.1317; 0.1815 0.6529 0.8249; 0.0698 0.6577 0.5736; 0.1833 0.6568 0.3238; 0.0727 0.6466 0.0799; 0.1197 0.3907 0.8751; 0.1343 0.3926 0.6231; 0.1120 0.3980 0.3758; 0.1339 0.3530 0.1218; 0.1714 0.1510 0.8357; 0.0668 0.1602 0.5696; 0.1764 0.1564 0.3179"}}, "notes_on_the_results": {"doubts": ["In r²SCAN and PBEsol the tetragonal cell has distorted with the cell's own period, and only 70 to 77% of the Hf and Zr that could have eight bonds keep them. That can halve its permittivity. The other methods are in a less distorted form."]}, "run_times": ["one phase's search with PET-MAD, and its r²SCAN+rVV10 relaxations in our DFT code, 3 runs (95 atoms): 472 to 673 s each on 4 vCPUs (AMD EPYC).", "one phase's search with PET-MAD, and its r²SCAN+rVV10 relaxations in our DFT code, 3 runs (95 atoms): 590 to 1,316 s each on 8 vCPUs (AMD EPYC).", "one phase's r²SCAN+rVV10 relaxations in our DFT code as a clamped film, with starts and steps from PET-MAD, 3 runs (95 atoms): 152 to 480 s each on 8 vCPUs (AMD EPYC).", "r²SCAN+rVV10 relaxations and responses to fields and strains, for 3 phases, in our DFT code (95 atoms): 4,187 s on 16 vCPUs (AMD EPYC).", "the phases relaxed again in r²SCAN, in our DFT code, with steps from PET-MAD (95 atoms): 261 s on 8 vCPUs (AMD EPYC).", "r²SCAN relaxations and responses to fields and strains, for 3 phases, in our DFT code (95 atoms): 2,506 s on 16 vCPUs (Intel Xeon).", "the phases relaxed again in PBEsol, in our DFT code, with steps from PET-MAD (95 atoms): 182 s on 8 vCPUs (AMD EPYC).", "PBEsol relaxations and responses to fields and strains, for 3 phases, in our DFT code (95 atoms): 1,288 s on 16 vCPUs (AMD EPYC).", "the phases relaxed again in LDA, in our DFT code, with steps from PET-MAD (95 atoms): 185 s on 8 vCPUs (AMD EPYC).", "LDA relaxations and responses to fields and strains, for 3 phases, in our DFT code (95 atoms): 1,245 s on 16 vCPUs (AMD EPYC).", "HSE06 single points in our DFT code, with a search for lower electronic states (95 atoms): 31 s on one H200."]}